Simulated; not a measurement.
{"formula": "K3AgNp2O9", "space_group": "P-3m1", "property": "band gap", "method": {"name": "HSE06, without phonons or spin–orbit coupling, but for the values that name the coupling", "program": "dft", "known_error": "In our three tests on gaps that end in an empty f level, HSE06 without spin–orbit coupling lay 0 to 1.1 eV above the measured optical gap."}, "notes": ["The change that spin–orbit coupling makes to the gap is from HSE06 made self-consistent with it.", "The remaining notes are on the crystal's structure and ground state.", "The ground state's two gaps alone don't show whether spin–orbit coupling has inverted the bands."], "structure": {"cell": {"a": 6.018, "c": 7.454}, "sites": [["K", "1a", 0, 0, 0], ["K", "2d", "1/3", "2/3", 0.3526], ["Ag", "1b", 0, 0, 0.5], ["Np", "2d", "1/3", "2/3", 0.8367], ["O", "3e", 0.5, 0, 0], ["O", "6i", 0.1805, 0.8195, 0.6898]], "relaxed_in": "r²SCAN", "starting_structure": "a calculated one from the Alexandria database"}, "values": {"band_gap_eV": 1.96, "gap_type": "direct", "valence_top_at": "A", "conduction_bottom_at": "A", "least_direct_gap_eV": 1.96, "band_gap_with_spin_orbit_eV": 1.55, "least_direct_gap_with_spin_orbit_eV": 1.55}, "ground_state": {"method": "r²SCAN", "program": "dft", "energy_above_hull_meV_per_atom": 83, "band_gap_eV": 0.38, "band_gap_with_spin_orbit_eV": 0.11, "magnetic_order": "none"}, "notes_on_the_results": {"notes": ["The valence bands are as high at M, to within 0.01 eV."]}, "run_times": {"this_property": ["HSE06 single point with band energies, 2 runs (15 atoms): 75 s (4×4×4 k-mesh, bands at 3 k-points) and 3.2 min (100 k-points, bands at 5 k-points) on 16 vCPUs (Intel Xeon).", "HSE06+SOC single point (15 atoms, 4×4×4 k-mesh): 18 min on 16 vCPUs (Intel Xeon).", "Together these used 5.9 vCPU-hours."]}}